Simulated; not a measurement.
{"formula": "YScV2O8", "space_group": "I-4m2", "property": "electronic permittivity and Born charges", "method": {"name": "HSE06 perturbation theory, with the ions held, on the structure from r²SCAN", "program": "dft", "known_error": "In our tests of HSE06 on 19 crystals without moments, the electronic permittivity was typically 2% from the measured one, and at worst 35% too low."}, "notes": ["The indices and the reflectance, at normal incidence, hold well below the gap and above the vibrations, and the polarisability is by Clausius and Mossotti's relation. A single permittivity is a mean over directions, and the single index and the reflectance follow from the mean electronic permittivity. The principal indices are listed lowest first, and the birefringence is their spread.", "Tensors have x along a and y in the plane of a and b, and a Born tensor is that of the atom at its site's listed position, with a row for each direction of the field. An element's sites are numbered in the structure's order.", "The structure's stability wasn't tested in HSE06.", "The remaining notes are on the crystal's structure and ground state.", "In our tests on thirteen oxides of pentavalent V, the gap in r²SCAN was from 13% narrower than the measured one to 30% wider, and more often wider."], "values": {"electronic_permittivity": 4.04, "refractive_index": 2.01, "principal_refractive_indices": [1.947, 1.947, 2.134], "birefringence": 0.187, "reflectance_below_the_gap": 0.113, "electronic_polarisability_Å3_per_formula_unit": 18.1, "electronic_permittivity_tensor": [[3.79, 0, 0], [0, 3.79, 0], [0, 0, 4.55]], "born_charges_e": [{"site": "Y", "mean": 4.31, "tensor": [[4.19, 0, 0], [0, 4.19, 0], [0, 0, 4.54]]}, {"site": "Sc", "mean": 4.58, "tensor": [[4.33, 0, 0], [0, 4.33, 0], [0, 0, 5.08]]}, {"site": "V1", "mean": 4.06, "tensor": [[3.75, 0, 0], [0, 3.75, 0], [0, 0, 4.69]]}, {"site": "V2", "mean": 4.14, "tensor": [[3.52, 0, 0], [0, 3.52, 0], [0, 0, 5.38]]}, {"site": "O1", "mean": -2.13, "tensor": [[-3.2, 0, -1.29], [0, -0.83, 0], [-1.22, 0, -2.37]]}, {"site": "O2", "mean": -2.14, "tensor": [[-3.01, 0, -1.21], [0, -0.86, 0], [-1.23, 0, -2.55]]}]}, "structure": {"cell": {"a": 6.968, "c": 6.186}, "sites": [["Y", "2a", 0, 0, 0], ["Sc", "2c", 0, 0.5, 0.25], ["V", "2b", 0, 0, 0.5], ["V", "2d", 0, 0.5, 0.75], ["O", "8i", 0.1923, 0, 0.6717], ["O", "8i", 0.3169, 0, 0.0685]], "relaxed_in": "r²SCAN", "starting_structure": "a calculated one, made by putting other elements into a structure from the Materials Project or the Crystallography Open Database and relaxing it with the learned potential PET-OMat"}, "ground_state": {"method": "r²SCAN", "program": "dft", "energy_above_hull_meV_per_atom": 17, "magnetic_order": "none"}, "run_times": {"this_property": ["HSE06 single point (12 atoms, 3×3×3 k-mesh): 6 s on 16 vCPUs (AMD EPYC).", "HSE06 DFPT permittivity and Born charges with their ground state (12 atoms, 3×3×3 k-mesh, further k-points of its own for the field's response): 21 s on 16 vCPUs (AMD EPYC).", "Together these used 7.2 vCPU-minutes."]}}